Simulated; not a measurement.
{"formula": "NiTaO4", "space_group": "I4_1md", "property": "effective masses", "method": {"name": "r²SCAN+U without spin–orbit coupling or phonons, as the bare bands' conductivity masses, averaged over each edge's carriers at 300 K", "program": "The DFT code and BoltzTraP2 26.3.1"}, "notes": ["A carrier's mass is the harmonic mean over directions.", "The distance to the next band is the least at one k-point, among the states within 0.1 eV of the edge.", "A density-of-states mass is that of one band with both spins which would hold as many carriers.", "The moments are held in their order, which a real crystal may have lost at 300 K. Another order, even of nearly the same energy, can halve or double a heavy mass.", "These masses can depend strongly on the U, and with the same U two codes differed by a quarter in one of our tests. Real carriers in such a crystal may hop as small polarons, which are left out.", "Coordinates of k are in the reciprocal axes of the conventional cell.", "The remaining notes are on the crystal's structure and ground state.", "In our tests on oxides, the gap in r²SCAN with a U missed measured ones by 0.5 eV on average, and was about as often too wide as too narrow.", "r²SCAN+U can choose the wrong magnetic order, or give one to a crystal that really has none."], "caution": "Some of these results are doubtful; see the notes after them.", "values": {"electron_mass_mₑ": 5.4, "electron_masses_by_direction_mₑ": {"in the ab plane": 5.3, "along c": 5.7}, "electron_density_of_states_mass_mₑ": 9.3, "effective_density_of_conduction_states_at_300_K_per_cm3": 7.1e+20, "conduction_bottom_at": "near k = (0.29, 0.29, 0.51)", "distance_to_the_next_conduction_band_of_its_spin_eV": 0.0, "distance_to_the_conduction_bottom_of_the_other_spin_eV": 1.89, "hole_mass_mₑ": 2.1, "hole_masses_by_direction_mₑ": {"in the ab plane": 2.0, "along c": 2.4}, "hole_density_of_states_mass_mₑ": 1.5, "effective_density_of_valence_states_at_300_K_per_cm3": 4.6e+19, "valence_top_at": "Γ", "distance_to_the_next_valence_band_of_its_spin_eV": 0.17, "distance_to_the_valence_top_of_the_other_spin_eV": 0.05}, "structure": {"cell": {"a": 6.614, "c": 5.885}, "sites": [["Ni", "4a", 0, 0, 0], ["Ta", "4a", 0, 0, 0.4958], ["O", "8b", 0, 0.1905, 0.2457], ["O", "8b", 0, 0.1975, 0.7545]], "relaxed_in": "r²SCAN+U (U = 2.4 eV on Ni)", "starting_structure": "a calculated one from the Alexandria database"}, "ground_state": {"method": "r²SCAN+U", "program": "dft", "energy_above_hull_meV_per_atom": 90, "magnetic_order": "ferromagnetic"}, "notes_on_the_results": {"notes": ["HSE06 puts the valence top at zone-boundary point k = (0.5, 0, 0.5), so the holes' masses may differ from these.", "The gap of these bands, 0.83 eV, is well under HSE06's, 2.07, but HSE06 can overstate the gaps of such compounds, so either may be the nearer."], "on_the_method": {"known_error": "We have no test on magnets or on bands as narrow as its electrons', whose masses depend strongly on the functional and the U, and whose real carriers often hop as small polarons."}}, "run_times": {"this_property": ["r²SCAN+U single point with band energies, 5 runs (12 atoms, 384 k-points, spin-polarised): from 19 s (bands at 59 k-points) to 36 s (bands at 320 k-points) on 16 vCPUs, summing to 2.2 min.", "r²SCAN+U single point with band energies (12 atoms, 384 k-points, bands at 1 k-point, spin-polarised): 24 s on 4 vCPUs (AMD EPYC).", "BoltzTraP2, band interpolation and Boltzmann transport (12 atoms, 8 bands, 541 irreducible k-points): 9 s on 4 vCPUs (AMD EPYC).", "Together these used 37 vCPU-minutes."]}}